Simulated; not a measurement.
{"formula": "Na2PdO2", "space_group": "Immm", "property": "point defect", "of": {"defect": "C on O's site"}, "method": {"name": "r²SCAN supercell at one k-point, searched from several starting structures in PBEsol, corrected for its size, and set against HSE06's band edges", "program": "VASP 6.6.1, with our DFT code for the band edges and the permittivity, our DFT code for the search for higher spins, and pydefect 0.10.1 for the correction", "known_error": "Twenty-four acceptors' levels were 0.26 eV from measured ones on average, and mostly too deep; formation energies were 0.5 eV off for Schottky and Frenkel pairs, nearly all in halides, and a like calculation of neutral oxygen vacancies was 0.8 eV off."}, "notes": ["Charges from +2 to −2 were calculated, in a supercell of 60 atoms whose images lie 9.5 Å apart. There, at one mean-value k-point, away from Γ, VASP relaxed 14 defect structures with PBEsol, and then, with r²SCAN, the best at each charge that the defect held. A relaxation stops, often at its first step in the second functional, once it is predicted to gain under 4 meV more in the first or 8 meV in the second, and that gain is counted. One that runs out of steps may have up to 50 meV left. The size correction (after Kumagai and Oba) uses a static permittivity of 5.4 to 10.6 by axis.", "O₂ is taken as no richer than at 1000 K and 1 bar, and all else is at 0 K.", "Only the nearest neighbours are listed, so longer bonds may be left out. In such a compound of Pd, HSE06's gap may be too wide as well as too narrow, and the levels' depths err with it. The edges' error also passes into the formation energies of charged states, and of those with a shallow or localised carrier.", "The remaining notes are on the crystal's structure and ground state.", "In our tests on compounds of Rh, Ir, Pd, Pt or Au with oxygen or a halogen, the gap in r²SCAN was typically 30 to 50% narrower than HSE06's, which may itself be too wide."], "values": {"host_band_gap_eV": 3.11, "stable_charges": null, "transition_levels": [{"charges": "+1/0", "above_valence_band_eV": null, "below_conduction_band_eV": null}, {"charges": "0/-1", "above_valence_band_eV": null, "below_conduction_band_eV": null}], "formation_energy_with_fermi_level_at_valence_band_top_eV": {"+1": null, "0": null, "-1": 8.28}, "formation_energy_with_fermi_level_in_mid_gap_eV": null, "growth_for_these_energies": {"favours_the_defect": "most", "chemical_potentials_from_elements_at_0_K_eV": {"C": -2.96, "O": -2.11}, "in_equilibrium_with": ["elemental Pd", "solid Na₂O from the Materials Project", "solid Na₂CO₃ from the Materials Project"]}, "unpaired_electrons": {"+1": 1, "0": 0, "-1": 1}}, "structure": {"cell": {"a": 3.071, "b": 4.549, "c": 9.63}, "sites": [["Na", "4i", 0, 0, 0.3201], ["Pd", "2a", 0, 0, 0], ["O", "4j", 0.5, 0, 0.14]], "relaxed_in": "r²SCAN", "starting_structure": "a calculated one, made by putting other elements into a structure from the Materials Project or the Crystallography Open Database and relaxing it with the learned potential PET-OMat"}, "ground_state": {"method": "r²SCAN", "program": "our DFT code", "energy_above_hull_meV_per_atom": 0, "magnetic_order": "none"}, "notes_on_the_results": {"notes": ["Aligned by the mean electrostatic potential, HSE06's valence-band top lies 0.90 eV below r²SCAN's, and its conduction-band bottom 0.65 eV above r²SCAN's, whose gap is 1.56 eV with the supercell's settings. Unless it is said below, a deep level stays put while those edges move, so its depth changes by that edge's shift.", "At a charge of −1, with one unpaired electron and 77% of the atoms' spin on one C and two Pd, it has 2 Pd at 1.93 Å and 4 Na at 2.44 to 2.47 Å, where O had 2 Pd at 2.04 Å and 4 Na at 2.31 Å. At a charge of 0, it has 2 Pd at 1.90 Å and 4 Na at 2.46 to 2.54 Å, where O had 2 Pd at 2.04 Å and 4 Na at 2.31 Å. At a charge of +1, with one unpaired electron and 76% of the atoms' spin on one C and two Pd, it has 2 Pd at 1.86 Å and 2 Na at 2.52 Å, where O had 2 Pd at 2.04 Å and 4 Na at 2.31 Å (of which 2 Na are now 2.68 Å away), and lies 0.3 Å off the site.", "At a charge of +2 it or the atoms near it can rearrange, but the best such structure that was found seems to miss being stable by 0.30 eV (which isn't settled) where it comes nearest: it has 1 O at 1.42 Å and 2 Pd at 1.88 Å, where O had 2 Pd at 2.04 Å and 4 Na at 2.31 Å (of which 4 Na are now 2.75 to 3.37 Å away), and lies 1.0 Å off the site.", "Where a closed shell's last filled and first empty orbitals lay close in energy and were at least partly localised, our DFT code relaxed it in r²SCAN both without spin and as a triplet. For the charge of +2, where they lay 0.19 eV apart, the triplet puts a hole into the valence band, and so isn't counted as a state of the defect; its total energy is 0.14 eV higher than the closed shell's. With the true, wider gap the defect might hold such a triplet, so the spin at +2 is unsure in r²SCAN. For the charge of −2, where they lay 0.15 eV apart, the triplet puts an electron into the conduction band, and so isn't counted as a state of the defect; its total energy is 0.05 eV lower than the closed shell's. With the true, wider gap the defect might hold such a triplet, so the spin at −2 is unsure in r²SCAN. No state with opposed spins and no net moment was sought.", "For the charge of −2 the higher spin is passed over only for how its spread carriers are counted. With the true, wider gap the defect might hold them otherwise than in r²SCAN, and that spin might then be the lower. So the energy at a charge of −2 turns on that, and isn't settled.", "This method gives each carrier all of its band edge's move from r²SCAN to HSE06, or none of it, though a carrier may really take a part. Carriers that several atoms near the defect share are given none, which may leave the calculated state too low at a charge of +2, +1 and 0. Carriers in a wide orbital are given all of it, which raises the calculated state by 1.3 eV at a charge of −2, and may be too much. So the energy at a charge of +2, +1, 0 or −2 turns on that, and isn't settled. That leaves the list of stable charges, the formation energy in mid-gap and the levels (+1/0) and (0/−1) unsettled.", "These numbers aren't settled, and are only for information. With the Fermi level at the valence-band top, the formation energy came out at 5.79 eV at a charge of +2, 5.49 eV at +1, 6.30 eV at 0 and 12.79 eV at −2. Counted from the valence-band top, the runs put the level (+1/0) at 0.81 eV and the level (0/−1) at 1.98 eV. In mid-gap the formation energy came out at 6.30 eV.", "With two or more holes, this defect may have a lower structure than the search found, since the atoms around it can then bond or move in more ways than were tried. So the values that this is likeliest to change aren't given, and the others are for the structures that were found."]}, "run_times": {"this_property": ["Our DFT code, r²SCAN single point (5 atoms, 135 k-points): 7 s on 4 vCPUs (Intel Xeon).", "Our DFT code, HSE06 single point with band energies (5 atoms, 135 k-points, bands at 7 k-points): 34 s on 16 vCPUs (Intel Xeon).", "Our DFT code, r²SCAN single point with band energies (5 atoms, 384 k-points, bands at 4 k-points): 8 s on 4 vCPUs (Intel Xeon).", "Our DFT code, r²SCAN DFPT Γ-point phonons, permittivity and Born charges with their ground state (5 atoms, 240 k-points, further k-points of its own for the field's response): 12 s on 16 vCPUs (Intel Xeon).", "pydefect, finite-size charge corrections, 18 runs: 1 to 4 s each on 4 vCPUs (AMD EPYC), summing to 39 s.", "Our DFT code, r²SCAN relaxation of a supercell's atoms, to compare its spins, 4 runs (60 atoms, 1 k-point): from 35 s (2 steps) to 7.9 min (spin-polarised, 4 steps) on 4 vCPUs (Intel Xeon), summing to 14 min.", "Its runs, timed or not, include those on the perfect crystal, and any on an element, but not those behind its hull of competing phases."]}}